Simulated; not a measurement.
{"formula": "AmIF", "space_group": "P4/nmm", "property": "relaxed structure and formation energy", "method": {"name": "r²SCAN+rVV10", "program": "dft", "known_error": "On compounds of Pa to Cm in our tests, with or without rVV10, it missed over 50 measured formation enthalpies by 0.07 to 0.08 eV per atom and 147 volumes by 2.2% on average."}, "notes": ["DFT took every step of the relaxation. No distortion of lower symmetry was looked for, except any that an order of spins or orbitals brings, so the crystal may be unstable against one.", "The values with spin–orbit coupling rest on a further run, with no atom moved and the spins started along c. All the others leave it out. With Pa to Cm we haven't tested the coupling's effect on the formation energy against measurement, and it can differ much between functionals and between programs.", "The hull is built from a list of measured and predicted phases of these elements, in the same method. Most of those were relaxed by a learned potential and then loosely by DFT, which in a few left the potential's cell as it was.", "In our tests the cohesive energies of Th to Cm missed by up to 1 eV per atom.", "The density takes Am's mass number as 243.", "Our list of phases has no other structure of this formula, so none was compared.", "Nearly all the compounds of Am from which the hull is built are copies of like elements' compounds, so a missing competing phase is likelier than usual.", "In our tests against measurement, r²SCAN bound trivalent americium too weakly, by about 0.8 eV for each Am atom, and tetravalent by 0.4. So it can make americium divalent where it really isn't.", "Americium has no stable isotope, so this crystal is radioactive.", "Its gap is called direct or indirect in the zone of the magnetic cell, which is twice as large as the crystal's primitive cell and folds its bands. r²SCAN puts the filled 5f levels of americium too high and the empty ones too low, so the real gap may be much wider than r²SCAN's, as it was by 1.5 to 2 eV in our tests of three dioxides.", "With spin–orbit coupling a gap in r²SCAN+rVV10 is usually too narrow, so it needn't be nearer the real one than the gap without.", "r²SCAN+rVV10 can choose the wrong magnetic order, or give one to a crystal that really has none."], "values": {"formation_energy_eV_per_atom": -2.799, "energy_above_hull_meV_per_atom": 0, "cohesive_energy_eV_per_atom": 4.45, "band_gap_eV": 1.41, "gap_is_direct": false, "least_direct_gap_eV": 1.43, "density_g_per_cm3": 8.48, "volume_Å3_per_atom": 25.4, "magnetic_order": "antiferromagnetic", "kind_of_order_is_decided_in_this_method": true, "net_moment_μB_per_formula_unit": 0.0, "formation_energy_with_spin_orbit_eV_per_atom": -2.711, "band_gap_with_spin_orbit_eV": 0.77, "dimensions_of_bonding": 2, "is_polar": false, "nearest_neighbours_Å": {"Am–F": 2.53, "Am–I": 3.33}, "neighbours": {"Am": "4 F at 2.53 Å and 4 I at 3.33 Å [AmF₄I₄ square antiprism]", "I": "4 Am at 3.33 Å", "F": "4 Am at 2.53 Å"}, "lowest_mixture_of_other_formulas": [{"formula": "Am7I2F12", "space_group": "P-6", "share_of_atoms": 0.583, "formation_energy_eV_per_atom": -3.524, "structure_is_by_analogy": true}, {"formula": "AmI2", "space_group": "Pnma", "share_of_atoms": 0.417, "formation_energy_eV_per_atom": -1.626, "structure_is_by_analogy": true}], "energy_above_that_mixture_meV_per_atom": -66}, "structure": {"origin_choice": 2, "cell": {"a": 4.211, "c": 8.593}, "sites": [["Am", "2c", 0.25, 0.25, 0.1639], ["I", "2c", 0.25, 0.25, 0.663], ["F", "2a", 0.75, 0.25, 0]], "relaxed_in": "r²SCAN+rVV10", "before_relaxation": {"source": "a calculated one, made by putting other elements into a structure from the Materials Project or the Crystallography Open Database, with its cell estimated from like compounds, by learned potentials and a fit to DFT's volumes", "space_group": "P4/nmm", "origin_choice": 2, "cell": {"a": 4.171, "c": 9.045}, "sites": [["Am", "2c", 0.25, 0.25, 0.1481], ["I", "2c", 0.25, 0.25, 0.6798], ["F", "2a", 0.75, 0.25, 0]]}}, "notes_on_the_results": {"notes": ["Through its 4 I and 4 F, Am shares faces with 4 Am, edges with 4 Am, and corners with 4 Am.", "The strongest bonds, judged by their lengths, form layers, and the shortest contact between those is I–I at 4.09 Å.", "The formation energy is relative to double hcp Am (antiferromagnetic in r²SCAN+rVV10, unlike the real metal), solid I₂ and F₂ molecules.", "The AmI₂ in the mixture lies 5 meV per atom below a measured form, which is in space group P2_1/c (COD 4031505).", "The relaxed crystal is itself among the listed phases, one built by analogy with a form of SrIF."]}, "run_times": {"relaxation_and_ground_state": ["r²SCAN+rVV10 single point, 7 runs (spin-polarised): from 19 s (6 atoms, 64 k-points, light settings) to 37 s (12 atoms, 32 k-points, light settings) on 4 vCPUs (AMD EPYC), summing to 3.4 min.", "r²SCAN+rVV10 relaxation (6 atoms, 64 k-points, spin-polarised, 13 steps): 2.5 min on 4 vCPUs (AMD EPYC).", "r²SCAN+rVV10 relaxation, 3 runs (spin-polarised): from 25 s (6 atoms, 294 k-points, 2 steps) to 69 s (12 atoms, 150 k-points, 4 steps) on 16 vCPUs (AMD EPYC), summing to 2.0 min.", "r²SCAN+rVV10 single point with band energies, 2 runs (12 atoms, 150 k-points, spin-polarised): 24 s (bands at 14 k-points) and 34 s (bands at 72 k-points) on 16 vCPUs (AMD EPYC).", "r²SCAN+rVV10 single point with band energies (12 atoms, 24 k-points, bands at 15 k-points, spin-polarised): 47 s on 4 vCPUs (AMD EPYC).", "r²SCAN+rVV10+SOC single point with band energies, 2 runs (12 atoms, 24 k-points): 2.6 min (bands at 15 k-points) and 5.2 min (with a search for the band edges over many further k-points) on 16 vCPUs (AMD EPYC).", "Together these used 3.3 vCPU-hours."]}}